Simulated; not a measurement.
{"step": "Ti(CH3CH(CH2)O)(CH3CH(CH3)O)3* → Ti(CH3CH(CH3)O)3* + CH3CH(CH2)O*", "face": "C54-TiSi₂(131)", "about": "Part of a network of reactions for the thermal atomic layer deposition of TiSi2 on itself. The slab was cut from the crystal at rev-vdW-DF2's lattice (a = 4.805, b = 8.267, c = 8.541 Å), and is 7.5 Å thick, with its lowest 50% of atoms held and Si and Ti outermost. In rev-vdW-DF2 its surface energy is 10% above that of the lowest face that was tried, (111), at chemical potentials midway between those of the film's equilibria with its two neighbouring solids. In rev-vdW-DF2's tests of this slab with Cl, CO and an adatom, a finer k-mesh than the energies' moved an energy of adsorption by up to 0.01 eV (0.8%), a wider cell (where the site was the same) by 0.008 eV (0.5%), and more held layers by 0.01 eV (0.7%), where the percentages are of those energies' mean size. By rev-vdW-DF2's static energies this ending would take up more Si even at the film's Si-poor limit, so a lone fragment here binds to a face that would probably be partly covered. The film is taken to be this form of the crystal, though it may grow in another, or be amorphous.", "method": "Plane-wave PAW DFT in our DFT code. rev-vdW-DF2 made the structures and vibrations, from starts that learned potentials proposed, and r²SCAN+rVV10, optB88-vdW and RPBE are single points on those structures. optB88-vdW is close kin to rev-vdW-DF2, so their agreement shows little, and RPBE has no dispersion, so it binds large fragments too weakly. A star marks what is adsorbed. Each fragment is alone in its cell on a clean face, where a film that grows is crowded and rough. Energies are electronic, with no zero-point energy unless they say so. The slab is Ti40Si80, with its lowest 60 atoms held, in a cell of 1.84 nm² by 27.5 Å, with a dipole correction. Its k-mesh is 2×2 shifted for structures and 3×3 for energies, which are extrapolated from a Gaussian smearing of 0.2 eV. Each energy had a search for lower electronic states. rev-vdW-DF2's also tested for a magnet, and the other methods have spin only where it found one. Wavenumbers are with the slab held still, so by the reduced mass the stretch of a bond to one of its atoms is too low, by up to about half where that atom is much the lighter. Reactants and products are each at their lowest found, and apart, from runs that aren't among those timed here. Atoms count as bonded within 1.22 times the sum of their covalent radii plus 0.1 Å, and hollows of different stacking aren't told apart.", "search": "The learned potential PET-MAD began 18 scans and 40 guesses with the bonds half made, and refined the lowest, which it also tried at 24 other places. Another learned potential climbed from 32 copies of the lowest tops. DFT tried 3 of the lowest paths, and a lower one may exist. Moves between sites and conformers are taken to be faster than the step. One calculator jumped between all these structures, which is the likely cause of any warning on its trajectory's energy.", "known_errors": ["Against 15 barriers of small molecules on Ru, Rh, Ir and NiAl, derived from measurements (three are those of functionals that match molecular beams, one of them RPBE), the mean absolute error was 0.41 eV (46% of the mean size) in rev-vdW-DF2, 0.50 (55%) in r²SCAN+rVV10, 0.35 (39%) in optB88-vdW and 0.16 (18%) in RPBE. On average rev-vdW-DF2 put the 7 from the gas 0.56 eV (77%) too low, the 5 splittings on the surface 0.29 eV (31%) too low and the 3 recombinations 0.28 eV (22%) too high. In rev-vdW-DF2, 29 differences between them of over 0.2 eV (0.87 on average) were 58% off, and 86% had the right sign. So rev-vdW-DF2 missed our pass mark (0.2 eV and 25%, with differences under 50% off and 85% right in sign). RPBE met it. Trends between faces are barely tested. No measured case had a halogen, a precursor or a large ligand, or was on Mo or a silicide.", "In all 26 whole reactions that were checked against tabulated enthalpies (of metal halides, carbonyls and RuO₄), all four methods put the way from the gaseous precursor to the film too far uphill, by a mean 1.6 to 1.9 eV a molecule (47% to 57% of the mean size). Their spread doesn't show this error, and how it's shared among the steps is unknown.", "A random 162 steps were searched again on PET-MAD alone, about three times as hard and from another seed. In rev-vdW-DF2 its top was over 0.1 eV lower (about 14% of a typical barrier) in 24, and that much higher in 11. Only 10 of the lower ones were converged saddles that lead to the products, and those were at most 0.5 eV lower.", "As a test of the program alone, VASP made r²SCAN+rVV10 single points on the same structures for 1099 steps of smaller fragments without spin. Its barriers differed from our DFT code's by a mean 0.004 eV (0.6% of their mean size), and by at most 0.03."], "outcome": "The top is a saddle that was converged on DFT's forces, with a negative curvature along its mode. DFT relaxations from its two sides gave the structures before and after it. Those could stop at 0.05 eV/Å, so either may be a shelf and no true minimum.", "top_above_the_reactants_eV": {"rev-vdW-DF2": 0.1, "r²SCAN+rVV10": 0.18, "optB88-vdW": 0.06, "RPBE": 0.25, "range": "0.19 eV, 129% of their mean size (0.12 eV without RPBE)"}, "reaction_energy_eV": {"rev-vdW-DF2": -1.42, "r²SCAN+rVV10": -1.41, "optB88-vdW": -1.38, "RPBE": -1.85, "range": "0.47 eV, 31% of their mean size (0.04 eV without RPBE)", "signs": "agree"}, "rates": {"about": "By transition-state theory, at kT/h over the highest in free energy of the top and the two sides, with no tunnelling, diffusion or count of equivalent paths. Where two fragments meet, a constant is per site, and is to be multiplied by both coverages. The adsorbate's atoms vibrate harmonically on a rigid slab, with imaginary modes and those under 50 cm⁻¹ raised to that, which understates the entropy of what is loosely bound.", "°C": [200, 300, 400], "forward": {"rev-vdW-DF2_zero_point_change_to_the_top_eV": -0.01, "rev-vdW-DF2_prefactor_over_the_top_at_300_°C_per_s": "2.6e+12", "log10_rate_constant_per_s": {"rev-vdW-DF2": [11.4, 11.6, 11.8], "r²SCAN+rVV10": [10.7, 11.0, 11.2], "optB88-vdW": [11.8, 12.0, 12.1], "RPBE": [9.9, 10.4, 10.7], "range": [1.9, 1.6, 1.4], "range_without_RPBE": [1.1, 1.0, 0.9]}}, "backward": {"rev-vdW-DF2_zero_point_change_to_the_top_eV": 0.01, "rev-vdW-DF2_prefactor_over_the_top_at_300_°C_per_s": "1.5e+11", "log10_rate_constant_per_s": {"rev-vdW-DF2": [-5.2, -2.4, -0.3], "r²SCAN+rVV10": [-5.8, -2.9, -0.8], "optB88-vdW": [-4.3, -1.6, 0.3], "RPBE": [-11.3, -7.4, -4.6], "range": [7.0, 5.8, 4.9], "range_without_RPBE": [1.5, 1.3, 1.1]}}}, "in_rev-vdW-DF2": {"apart": {"Ti(CH3CH(CH2)O)(CH3CH(CH3)O)3*": "Ti to 3 Si and 2 Ti; C to 1 Si and 1 Ti; H to 1 Ti; O to 1 Si; O to 1 Ti (×2)", "Ti(CH3CH(CH3)O)3*": "Ti to 3 Si and 2 Ti; O to 1 Ti (×2)", "CH3CH(CH2)O*": "C to 1 Si and 1 Ti; H to 1 Ti; O to 1 Ti"}, "along_the_path": {"before": {"eV_against_the_top_on_the_structures_mesh": -0.04, "parting_Ti1–O11_Å": 1.94, "bonded": "Ti to 1 Si and 3 Ti; C to 1 Si; O to 1 Ti (×3)"}, "top": {"eV_against_the_top_on_the_structures_mesh": 0.0, "parting_Ti1–O11_Å": 2.07, "bonded": "Ti to 1 Si and 2 Ti; C to 1 Si; O to 1 Si and 1 Ti; O to 1 Ti (×2)"}, "after": {"eV_against_the_top_on_the_structures_mesh": -0.7, "parting_Ti1–O11_Å": 3.68, "bonded": "Ti to 3 Si and 2 Ti; C to 1 Si; O to 1 Si and 1 Ti; O to 1 Ti (×2)"}}, "at_the_top": {"bonds_to_the_slab_Å": {"Ti1–Si(s)": [2.55], "Ti1–Ti(s)": [2.97, 3.02], "C2–Si(s)": [1.96], "O11–Si(s)": [2.28], "O11–Ti(s)": [2.31], "O22–Ti(s)": [1.96], "O44–Ti(s)": [1.94]}, "own_bonds_Å": {"C2–C5": 1.53, "C5–C7": 1.52, "Ti1–O11": 2.07, "C5–O11": 1.46, "C12–C16": 1.52, "C16–C18": 1.52, "Ti1–O22": 2.06, "C16–O22": 1.45, "C23–C27": 1.53, "C27–C29": 1.52, "Ti1–O33": 1.84, "C27–O33": 1.42, "C34–C38": 1.52, "C38–C40": 1.52, "Ti1–O44": 2.07, "C38–O44": 1.45}, "bader_charge_e": -1.32, "bader_charges_e": {"Ti1": 1.82, "C2": -0.59, "C5": 0.45, "C7": 0.01, "O11": -1.17, "C12": 0.01, "C16": 0.47, "C18": 0.01, "O22": -1.15, "C23": 0.03, "C27": 0.54, "C29": 0.01, "O33": -1.1, "C34": 0.02, "C38": 0.47, "C40": 0.01, "O44": -1.15}, "work_function_eV": {"clean": 4.37, "with_it": 3.6}, "d_band_centre_of_the_bonded_atoms_when_clean_eV": 1.04, "largest_move_of_a_slab_atom_Å": 0.28, "wavenumbers_cm-1": "31 40 42 58 74 78 85 96 109 114 119 127 136 140 147 167 170 186 199 208 215 228 234 241 242 247 259 268 278 286 314 325 369 385 403 414 423 432 447 452 467 474 505 523 557 585 713 805 811 817 838 890 895 897 898 901 904 909 910 911 958 972 1018 1085 1087 1092 1104 1112 1116 1121 1133 1143 1149 1150 1154 1300 1301 1305 1309 1312 1317 1326 1334 1339 1342 1344 1350 1357 1359 1361 1376 1417 1420 1422 1424 1425 1426 1433 1434 1436 1438 1439 1447 1450 1451 2873 2877 2909 2923 2930 2931 2931 2935 2937 2937 2945 2956 2957 2995 2995 3001 3001 3003 3004 3005 3011 3012 3012 3014 3019 3023 3027", "structure_Å": "Ti1 0.00 0.00 1.80; C2 4.27 -1.02 1.97; H3 3.99 -2.08 2.16; H4 5.18 -0.83 2.57; C5 3.16 -0.09 2.42; H6 3.51 0.96 2.34; C7 2.68 -0.35 3.84; H8 2.34 -1.39 3.96; H9 3.51 -0.18 4.55; H10 1.86 0.33 4.12; O11 2.04 -0.19 1.49; C12 -1.49 -3.64 3.38; H13 -1.43 -4.19 4.33; H14 -1.63 -4.37 2.56; H15 -2.38 -2.99 3.40; C16 -0.22 -2.84 3.16; H17 -0.08 -2.12 3.99; C18 1.00 -3.74 3.07; H19 0.86 -4.52 2.31; H20 1.91 -3.17 2.80; H21 1.18 -4.23 4.04; O22 -0.34 -2.02 1.96; C23 -2.11 0.86 5.35; H24 -2.89 0.56 6.08; H25 -2.35 1.87 4.98; H26 -1.15 0.89 5.88; C27 -2.06 -0.14 4.20; H28 -1.86 -1.14 4.62; C29 -3.38 -0.19 3.43; H30 -4.20 -0.49 4.10; H31 -3.61 0.79 3.00; H32 -3.33 -0.92 2.61; O33 -0.99 0.20 3.33; C34 1.60 3.55 3.35; H35 1.75 4.31 2.57; H36 1.60 4.06 4.33; H37 2.45 2.86 3.32; C38 0.27 2.82 3.17; H39 0.14 2.08 3.97; C40 -0.92 3.77 3.16; H41 -0.80 4.54 2.39; H42 -1.01 4.26 4.14; H43 -1.85 3.22 2.96; O44 0.30 2.05 1.94; Si(s) 0.04 -0.07 -0.75; Ti(s) 0.07 2.40 0.05; Ti(s) -0.68 -2.38 0.07; Si(s) 4.76 -0.87 0.08; Ti(s) 2.60 0.70 -0.56; Si(s) 1.84 -1.73 -0.18"}}, "notes": ["Whatever has over nine atoms other than H is in a wider cell than the rest. Each energy is taken against its own cell's clean slab."], "doubts": ["Some of these results are doubtful; see the notes after them."], "notes_on_the_results": {"doubts": ["On a rigid slab the saddle has no imaginary mode, so its lowest one is left out of the rates."]}, "run_times": ["a search for a fragment's poses with the learned potential PET-MAD (164 atoms): 2,394 s on 16 vCPUs (Intel Xeon).", "a search for a step's saddles with the learned potential PET-MAD (164 atoms): 2,828 s on 16 vCPUs (AMD EPYC).", "rev-vdW-DF2 search for a saddle and its ends in our DFT code, with the learned potential PET-MAD choosing the steps (164 atoms): 2,486 s on 16 vCPUs (AMD EPYC).", "rev-vdW-DF2 relaxation of a slab in our DFT code (120 atoms): 102 s on 16 vCPUs (AMD EPYC).", "rev-vdW-DF2 single point on a slab in our DFT code, with a search for lower electronic states, 3 runs (120 to 164 atoms): 76 to 738 s each on 16 vCPUs (AMD EPYC, Intel Xeon).", "r²SCAN+rVV10 single point on a slab in our DFT code, with a search for lower electronic states, 2 runs (120 to 164 atoms): 217 to 396 s each on 16 vCPUs (AMD EPYC).", "optB88-vdW single point on a slab in our DFT code, with a search for lower electronic states, 2 runs (120 to 164 atoms): 125 to 217 s each on 16 vCPUs (AMD EPYC, Intel Xeon).", "RPBE single point on a slab in our DFT code, with a search for lower electronic states, 2 runs (120 to 164 atoms): 104 to 221 s each on 16 vCPUs (AMD EPYC, Intel Xeon).", "searches for saddles and their ends with a learned potential, and not DFT (164 atoms): 32 s on one shared H100.", "rev-vdW-DF2 force constants of an adsorbate by finite differences in our DFT code, 8 runs (164 atoms): 1,146 to 3,234 s each on 16 vCPUs (AMD EPYC, Intel Xeon)."]}